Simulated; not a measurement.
{"formula": "CeGdCl3", "space_group": "C2/m", "property": "effective masses", "method": {"name": "r²SCAN+U without spin–orbit coupling or phonons, as the bare bands' conductivity masses, averaged over each edge's carriers at 300 K", "program": "The DFT code and BoltzTraP2 26.3.1"}, "notes": ["A carrier's mass is the harmonic mean over directions.", "The distance to the next band is the least at one k-point, among the states within 0.1 eV of the edge.", "The masses are averaged over magnetic domains.", "Spin–orbit coupling on its heavy atoms can change the masses markedly.", "The moments are held in their order, which a real crystal may have lost at 300 K. Another order, even of nearly the same energy, can halve or double a heavy mass.", "Values are capped at 50 mₑ. A heavier mass is only rough, and the interpolation's noise can make it far too light.", "These masses can depend strongly on the U, and with the same U two codes differed by a quarter in one of our tests. Real carriers in such a crystal may hop as small polarons, which are left out.", "The remaining notes are on the crystal's structure and ground state.", "In our tests on UO₂, CeO₂ and CeF₃, the gap in r²SCAN+U was about 1 to 3 eV too narrow (against the measured gaps in Chen and Kaltsoyannis, J. Phys. Chem. C 126, 11426, 2022; Lukens et al., Chemical Science, 2023; and Itoh et al., Journal of Luminescence, 2009).", "r²SCAN+U can choose the wrong magnetic order, or give one to a crystal that really has none."], "caution": "Some of these results are doubtful; see the notes after them.", "structure": {"cell": {"a": 15.572, "b": 4.038, "c": 10.324, "beta": 117.36}, "sites": [["Ce", "4i", 0.0906, 0, 0.4442], ["Gd", "4i", 0.3597, 0, 0.2026], ["Cl", "4i", 0.1609, 0, 0.0065], ["Cl", "4i", 0.2687, 0, 0.3771], ["Cl", "4i", 0.4588, 0, 0.7768]], "relaxed_in": "r²SCAN+U (U = 1 eV on Ce)", "starting_structure": "a calculated one from the Open Quantum Materials Database"}, "values": {"electron_mass_mₑ": 28, "electron_masses_by_direction_mₑ": {"along b": 16, "at 10° from the normal to the ab plane": 38, "at 10° from a": "over 50"}, "electron_density_of_states_mass_mₑ": 17, "effective_density_of_conduction_states_at_300_K_per_cm3": 1.8e+21, "distance_to_the_next_conduction_band_of_its_spin_eV": 0.0, "hole_mass_mₑ": 5.8, "hole_masses_by_direction_mₑ": {"along b": 3.3, "along a": 5.3, "normal to the ab plane": 34}, "hole_density_of_states_mass_mₑ": 6.7, "effective_density_of_valence_states_at_300_K_per_cm3": 4.3e+20, "distance_to_the_next_valence_band_of_its_spin_eV": 0.03}, "ground_state": {"method": "r²SCAN+U", "program": "dft", "energy_above_hull_meV_per_atom": 50, "magnetic_order": "antiferromagnetic"}, "notes_on_the_results": {"notes": ["Electrons: 16.1 mₑ along b, 38.2 at 10° from the normal to the ab plane and 55 at 10° from a, with a harmonic mean of 28.1. Their density-of-states mass, with all bands and valleys, is 17.2 mₑ. At the edge's own wavevector, the next band of its spin lies 0.03 eV higher. Among the states within 0.1 eV of the edge, that vertical distance falls to zero.", "The gap of these bands, 0.56 eV, is well under HSE06's, 1.02, so their edges may be other states than the real ones, or have other shapes.", "The conduction band may be cerium's 4f, which r²SCAN misplaces.", "The magnetic cell is twice as large as the crystal's primitive cell. That folds the bands, so the next band can be the same one, brought from another wavevector.", "The remaining notes are on the crystal's structure and ground state.", "An order of the f orbitals strains the crystal by up to 0.6% and shifts atoms by up to 0.02 Å, which is averaged out in the structure that is given."], "on_the_method": {"known_error": "We have no test on magnets or on bands as narrow as its electrons' and holes', whose masses depend strongly on the functional and the U, and whose real carriers often hop as small polarons."}}, "run_times": {"this_property": ["r²SCAN+U single point with band energies, 6 runs (20 atoms, 72 k-points, spin-polarised): from 3.9 min (bands at 2 k-points) to 9.0 min (bands at 300 k-points) on 16 vCPUs (Intel Xeon), summing to 42 min.", "BoltzTraP2, band interpolation and Boltzmann transport (20 atoms, 52 bands, 442 irreducible k-points): 13 s on 4 vCPUs (AMD EPYC).", "Together these used 11 vCPU-hours."]}}